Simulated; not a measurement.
{"formula": "PbUSn2S6", "space_group": "R3", "property": "electric field gradients and quadrupole couplings", "method": {"name": "r²SCAN+rVV10", "program": "dft", "known_error": "In our tests on 74 crystals, 83 quadrupole couplings of various elements lay typically 10% from the measured ones, and within 25% four times in five, though small ones can be far off."}, "notes": ["The gradients are for atoms at rest. Vzz is the tensor's principal value of largest size. A coupling is the size of eQVzz/h, for the isotope's tabulated quadrupole moment Q (Stone, IAEA, INDC(NDS)-0833, 2021). A site's number counts its element's sites in the structure's order.", "Spin–orbit coupling is left out, which can move the gradients at and beside Pb, U and Sn. In our tests it moved some heavy elements' by next to nothing, and Bi's in Bi₂Se₃ by over half.", "We haven't compared a gradient at Pb with measurement, so the known error doesn't cover it.", "The remaining notes are on the crystal's structure and ground state.", "The ground state's two gaps alone don't show whether spin–orbit coupling has inverted the bands.", "Without spin–orbit coupling, the gap in r²SCAN+rVV10 of a compound of Pb, Bi or Po can be far wider than the real one, as it is in PbTe and Bi₂Te₃.", "With spin–orbit coupling a gap in r²SCAN+rVV10 is usually too narrow, unless the bands are inverted, so it needn't be nearer the real one than the gap without."], "values": {"sites": {"Pb": {"Vzz_1e21_V_per_m2": 7.75, "asymmetry": 0.0}, "U": {"Vzz_1e21_V_per_m2": null}, "Sn1": {"Vzz_1e21_V_per_m2": -0.92, "asymmetry": 0.0}, "Sn2": {"Vzz_1e21_V_per_m2": -1.6, "asymmetry": 0.0}, "S1": {"Vzz_1e21_V_per_m2": 3.65, "asymmetry": 0.19, "Vzz_axis": "at 88° to its shortest bond (to U)", "isotope": "33S", "quadrupole_coupling_size_MHz": 6.12, "highest_NQR_line_MHz": 3.08}, "S2": {"Vzz_1e21_V_per_m2": 4.71, "asymmetry": 0.75, "Vzz_axis": "at 81° to its shortest bond (to U)", "isotope": "33S", "quadrupole_coupling_size_MHz": 7.91, "highest_NQR_line_MHz": 4.31}}}, "structure": {"cell": {"a": 7.084, "c": 18.195}, "sites": [["Pb", "3a", 0, 0, 0], ["U", "3a", 0, 0, 0.4869], ["Sn", "3a", 0, 0, 0.2854], ["Sn", "3a", 0, 0, 0.7961], ["S", "9b", 0.0033, 0.3793, 0.2241], ["S", "9b", 0.0155, 0.7244, 0.3958]], "relaxed_in": "r²SCAN+rVV10", "starting_structure": "a calculated one from the Alexandria database"}, "ground_state": {"method": "r²SCAN+rVV10", "program": "dft", "energy_above_hull_meV_per_atom": 153, "magnetic_order": "none"}, "notes_on_the_results": {"notes": ["In 10²¹ V/m², Vzz comes out as +7.89 (asymmetry 0.00) at U. That isn't given as a value, since the f shell may be partly filled, and this calculation can't be relied on for which of its orbitals are filled.", "By Löwdin's projections, S1's p orbital along the axis of Vzz holds 1.46 electrons, and the two across it 1.53 each on average; S2's p orbital along the axis of Vzz holds 1.45 electrons, and the two across it 1.54 each on average. These counts move charge from anions to cations, so they compare only between sites with like neighbours, and to about 0.03 electron. In our tests an imbalance of under 0.2 electron followed the gradient poorly."]}, "run_times": {"this_property": ["r²SCAN+rVV10 single point with electric field gradients (10 atoms, 162 k-points): 68 s on 4 vCPUs (Intel Xeon).", "r²SCAN+rVV10 single point (10 atoms, 162 k-points): 67 s on 4 vCPUs (Intel Xeon).", "Together these used 9.0 vCPU-minutes."]}}